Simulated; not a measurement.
{"formula": "Bi2WO6", "space_group": "P4_2/mnm", "property": "phonon spectrum", "method": {"name": "harmonic phonons by finite displacements in r²SCAN", "program": "Our DFT code for the forces and phonopy 4.13 for the interpolation, with our own scripts for the force constants and sums", "known_error": "In our tests of r²SCAN, 11 of 136 crystals with a measured structure had an imaginary mode, and in 7 crystals whose lowest mode was at 20i to 73i cm⁻¹, VASP's lay within 9 cm⁻¹ of it."}, "notes": ["The force constants are from frozen waves at 6 distinct wavevectors, on a superlattice that is at least 10 Å across.", "The LO–TO splitting is from Born charges and ε∞ found by perturbation theory in our DFT code with r²SCAN.", "The zone's boundary is listed only where a wave doubles the cell.", "The dispersion's lines are in the reciprocal axes of the conventional cell, and run from Γ up to the wave that doubles the primitive cell. A point with * is interpolated, which is least sure for the lowest branches, and can make a real mode imaginary. At ζ = 0 the longitudinal modes have their shift for that direction.", "A negative frequency is an imaginary one.", "The vibrations are calculated without spin–orbit coupling, which can shift them with such heavy atoms.", "The remaining notes are on the crystal's structure and ground state.", "The gap in r²SCAN is typically 20 to 30% too narrow, by our tests.", "With spin–orbit coupling a gap in r²SCAN is usually too narrow, so it needn't be nearer the real one than the gap without."], "caution": "Some of these results are doubtful; see the notes after them.", "values": {"has_imaginary_modes": true, "most_imaginary_frequency_cm-1": -179, "most_imaginary_at": "R", "highest_frequency_cm-1": 822, "optical_frequencies_at_gamma_cm-1": [-90, -90, -89, -89, 43, 59, 65, 65, 74, 74, 85, 103, 103, 116, 116, 116, 127, 148, 162, 168, 178, 178, 203, 225, 243, 243, 269, 269, 271, 284, 284, 359, 359, 369, 371, 376, 395, 395, 438, 461, 461, 486, 497, 497, 499, 526, 539, 623, 707, 799, 806], "frequencies_at_zone_boundary_cm-1": {"R": [-179, -179, 50, 50, 59, 59, 60, 60, 75, 75, 90, 90, 114, 114, 119, 119, 141, 141, 144, 144, 154, 154, 190, 190, 206, 206, 235, 235, 262, 262, 298, 298, 331, 331, 348, 348, 387, 387, 391, 391, 461, 461, 474, 474, 497, 497, 506, 506, 645, 645, 647, 647, 786, 786], "M": [-101, -101, -34, -34, 10, 10, 27, 27, 87, 87, 94, 94, 105, 105, 116, 116, 122, 122, 147, 147, 152, 152, 167, 167, 174, 174, 257, 257, 263, 263, 264, 264, 318, 318, 329, 329, 380, 380, 397, 397, 399, 399, 409, 409, 460, 460, 504, 504, 632, 632, 652, 652, 803, 803], "X": [-90, -90, -27, -27, 44, 44, 57, 57, 79, 79, 83, 83, 95, 95, 125, 125, 135, 135, 142, 142, 155, 155, 182, 182, 227, 227, 228, 228, 253, 253, 309, 309, 344, 344, 355, 355, 365, 365, 394, 394, 459, 459, 463, 463, 504, 504, 509, 509, 645, 645, 648, 648, 788, 788], "A": [-89, -89, -9, -9, 31, 31, 41, 41, 77, 77, 107, 107, 114, 114, 117, 117, 117, 117, 137, 137, 152, 152, 167, 167, 168, 168, 242, 242, 286, 286, 288, 288, 320, 320, 329, 329, 336, 336, 364, 364, 426, 426, 440, 440, 440, 440, 508, 508, 628, 628, 656, 656, 802, 802], "Z": [-84, -84, -52, -52, 27, 27, 43, 43, 64, 64, 67, 67, 97, 97, 103, 103, 112, 112, 119, 119, 161, 161, 186, 186, 191, 191, 249, 249, 250, 250, 291, 291, 292, 292, 356, 356, 373, 373, 429, 429, 430, 430, 468, 468, 502, 502, 503, 503, 532, 532, 706, 706, 802, 802]}, "dispersion_cm-1": {"(ζ, 0, 0)": {"ζ = 0": [-90, -90, -89, -80, 0, 0, 0, 43, 59, 65, 65, 74, 75, 85, 103, 103, 116, 116, 127, 148, 162, 164, 168, 178, 203, 220, 225, 243, 258, 269, 269, 271, 284, 353, 359, 369, 371, 376, 395, 395, 402, 438, 461, 486, 497, 497, 499, 526, 539, 623, 691, 707, 799, 806], "ζ = 1/4*": [-86, -66, -59, -32, 10, 38, 43, 52, 54, 62, 73, 90, 91, 94, 99, 100, 117, 121, 145, 152, 159, 175, 179, 189, 204, 218, 230, 243, 262, 265, 270, 292, 320, 357, 360, 362, 373, 380, 393, 393, 421, 450, 454, 467, 498, 504, 507, 529, 552, 624, 687, 691, 793, 800], "ζ = 11/24*": [-91, -88, -37, -13, 42, 46, 54, 59, 78, 79, 80, 85, 92, 98, 123, 127, 128, 136, 139, 147, 149, 161, 178, 187, 221, 226, 229, 235, 247, 258, 303, 313, 342, 346, 349, 363, 365, 367, 392, 396, 457, 458, 459, 468, 503, 505, 506, 512, 632, 639, 651, 662, 787, 789], "ζ = 1/2": [-90, -90, -27, -27, 44, 44, 57, 57, 79, 79, 83, 83, 95, 95, 125, 125, 135, 135, 142, 142, 155, 155, 182, 182, 227, 227, 228, 228, 253, 253, 309, 309, 344, 344, 355, 355, 365, 365, 394, 394, 459, 459, 463, 463, 504, 504, 509, 509, 645, 645, 648, 648, 788, 788]}, "(ζ, ζ, 0)": {"ζ = 0": [-90, -90, -89, -80, 0, 0, 0, 43, 59, 65, 65, 74, 75, 85, 103, 103, 116, 116, 127, 148, 162, 164, 168, 178, 203, 220, 225, 243, 258, 269, 269, 271, 284, 353, 359, 369, 371, 376, 395, 395, 402, 438, 461, 486, 497, 497, 499, 526, 539, 623, 691, 707, 799, 806], "ζ = 1/4*": [-84, -67, -58, -52, 24, 39, 42, 57, 70, 71, 82, 92, 94, 106, 107, 114, 124, 130, 151, 152, 153, 163, 178, 187, 191, 209, 238, 251, 252, 264, 270, 292, 312, 346, 357, 366, 367, 384, 386, 396, 407, 425, 464, 464, 472, 497, 500, 504, 589, 629, 677, 693, 770, 822], "ζ = 1/2": [-101, -101, -34, -34, 10, 10, 27, 27, 87, 87, 94, 94, 105, 105, 116, 116, 122, 122, 147, 147, 152, 152, 167, 167, 174, 174, 257, 257, 263, 263, 264, 264, 318, 318, 329, 329, 380, 380, 397, 397, 399, 399, 409, 409, 460, 460, 504, 504, 632, 632, 652, 652, 803, 803]}, "(0, 0, ζ)": {"ζ = 0": [-90, -90, -89, -89, 0, 0, 0, 43, 65, 65, 74, 74, 85, 103, 103, 116, 116, 116, 127, 148, 162, 168, 178, 178, 191, 203, 225, 243, 243, 269, 269, 284, 284, 359, 359, 369, 371, 376, 395, 395, 436, 461, 461, 486, 497, 497, 499, 499, 526, 539, 704, 707, 799, 806], "ζ = 1/6*": [-95, -95, -74, -74, 9, 9, 27, 49, 63, 63, 71, 71, 86, 101, 101, 113, 116, 116, 123, 139, 166, 175, 176, 176, 192, 200, 234, 243, 243, 264, 264, 287, 287, 358, 358, 358, 369, 376, 401, 401, 443, 456, 456, 484, 499, 499, 500, 500, 527, 538, 705, 707, 799, 805], "ζ = 1/4*": [-93, -93, -64, -64, 14, 14, 40, 54, 62, 62, 66, 66, 88, 101, 101, 109, 117, 117, 119, 131, 170, 172, 172, 180, 193, 198, 243, 243, 245, 260, 260, 289, 289, 344, 357, 357, 370, 375, 407, 407, 450, 451, 451, 481, 500, 500, 500, 501, 527, 537, 705, 707, 800, 805], "ζ = 1/2": [-84, -84, -52, -52, 27, 27, 43, 43, 64, 64, 67, 67, 97, 97, 103, 103, 112, 112, 119, 119, 161, 161, 186, 186, 191, 191, 249, 249, 250, 250, 291, 291, 292, 292, 356, 356, 373, 373, 429, 429, 430, 430, 468, 468, 502, 502, 503, 503, 532, 532, 706, 706, 802, 802]}}, "density_of_states": {"bin_width_cm-1": 50, "percent_of_modes": [5, 14, 13, 9, 5, 7, 6, 9, 5, 7, 4, 1, 3, 3, 0, 2, 2], "percent_imaginary": 5.6}, "mean_frequency_cm-1": null, "zero_point_energy_meV_per_atom": null, "vibrational_entropy_J_per_K_mol_atoms": null, "isochoric_heat_capacity_J_per_K_mol_atoms": null}, "measured": ["Measured on Bi2WO6 (orthorhombic Aurivillius, Pca21): highest zone-centre phonon 816 cm⁻¹ (powder, 300 K, Raman)."], "structure": {"cell": {"a": 5.035, "c": 10.352}, "sites": [["Bi", "4e", 0, 0, 0.3363], ["W", "2a", 0, 0, 0], ["O", "4f", 0.2751, 0.2751, 0], ["O", "8j", 0.3189, 0.3189, 0.363]], "relaxed_in": "r²SCAN", "starting_structure": "a calculated one from the Alexandria database"}, "ground_state": {"method": "r²SCAN", "program": "our DFT code", "energy_above_hull_meV_per_atom": 128, "magnetic_order": "none"}, "notes_on_the_results": {"notes": ["There are imaginary modes at 6 of the 6 wavevectors that were calculated. The lowest calculated mode is 179i cm⁻¹ at R. It has 80% of its kinetic energy on O and 19% on Bi. O moves furthest. So the crystal would distort at 0 K, unless zero-point motion prevents it. Heat can make such a structure stable, which harmonic phonons can't show.", "The optical frequencies at Γ are without the shift of the longitudinal modes, which takes none above the highest.", "The sums over the modes don't count as values, since they need every mode to be real. With every imaginary mode, which is 5.6% of all, taken as a real one of the same size, the sums over the zone give a mean frequency of 282 cm⁻¹, a zero-point energy of 52.5 meV per atom, and at 298 K an entropy of 27.7 and a heat capacity of 20.6 J/(K·mol of atoms). The lowest gap in the spectrum runs from 713 to 767 cm⁻¹.", "The remaining notes are on the crystal's structure and ground state.", "The crystal lies 128 meV per atom above another structure of this formula, a measured one (COD 2108252) in space group Pca2_1."]}, "run_times": {"this_property": ["Our DFT code, r²SCAN single point (18 atoms, 128 k-points): 18 s on 4 vCPUs (AMD EPYC).", "Our DFT code, r²SCAN single point, 41 runs: from 10 s (18 atoms, 128 k-points) to 60 s (36 atoms, 64 k-points) on 16 vCPUs (AMD EPYC), summing to 24 min.", "Our DFT code, r²SCAN DFPT permittivity and Born charges with their ground state (18 atoms, 64 k-points, 216-point k-mesh for the density and further k-points of its own for the field's response): 81 s on 16 vCPUs (AMD EPYC).", "phonopy, phonon spectrum and thermal properties from given force constants (18 atoms): 2 s on 4 vCPUs (AMD EPYC).", "phonopy, phonon density of states from given force constants (18 atoms): 1 s on 4 vCPUs (AMD EPYC).", "phonopy, phonon dispersion from given force constants (18 atoms): 1 s on 4 vCPUs (AMD EPYC).", "Together these used 6.7 vCPU-hours."]}}